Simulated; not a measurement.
{"formula": "KHg2RuCl8", "space_group": "P-1", "property": "band gap", "method": {"name": "HSE06, without phonons or spin–orbit coupling", "program": "dft", "known_error": "In our one test on a magnet of a 4d or 5d metal HSE06's gap was about 2 eV wider than the measured one, and in 44 magnetic insulators of 3d metals it missed by 0.7 eV on average."}, "notes": ["Whether the gap is direct is judged in the zone of the magnetic cell, which is twice as large as the crystal's primitive cell and folds its bands.", "Spin–orbit coupling, which is left out, may change this gap.", "An atomic sphere holds only a third to three quarters of a 4d or 5d ion's spin.", "The remaining notes are on the crystal's structure and ground state.", "The magnetic orders were compared without spin–orbit coupling, which is strong on Ru, and can change which is lowest.", "r²SCAN+rVV10 can choose the wrong magnetic order, or give one to a crystal that really has none."], "caution": "The crystal's structure or ground state is in some doubt; see the notes after the results.", "structure": {"cell": {"a": 6.616, "b": 6.319, "c": 7.775, "alpha": 95.71, "beta": 91.88, "gamma": 91.17}, "sites": [["K", "1a", 0, 0, 0], ["Hg", "2i", 0.4846, 0.4807, 0.2419], ["Ru", "1g", 0, 0.5, 0.5], ["Cl", "2i", 0.1911, 0.7448, 0.6883], ["Cl", "2i", 0.1187, 0.6673, 0.2666], ["Cl", "2i", 0.2868, 0.2801, 0.4764], ["Cl", "2i", 0.4009, 0.234, 0.9485]], "relaxed_in": "r²SCAN+rVV10", "starting_structure": "a calculated one from the Alexandria database"}, "values": {"band_gap_eV": 2.26, "gap_type": "direct", "least_direct_gap_eV": 2.26, "band_gap_with_spin_orbit_eV": null, "sizes_of_the_largest_moments_within_atomic_spheres_μB": {"Ru": 0.75}}, "ground_state": {"method": "r²SCAN+rVV10", "program": "dft", "energy_above_hull_meV_per_atom": 18, "band_gap_eV": 0.85, "band_gap_with_spin_orbit_eV": 0.84, "magnetic_order": "antiferromagnetic", "kind_of_order_is_decided_in_this_method": false}, "notes_on_the_results": {"notes": ["HSE06 with spin–orbit coupling isn't set up here for magnets. The change that the coupling makes in r²SCAN+rVV10 would leave a gap of 2.25 eV, but what it does to this partly filled shell there needn't hold in HSE06.", "The remaining notes are on the crystal's structure and ground state.", "The crystal's relaxation moved far from the starting structure.", "The magnetic order is undecided, since the lowest states are too close to rank with confidence.", "The gap depends on the order: in r²SCAN+rVV10 and on the same k-points, another state, with a net moment of 1.0 μB per formula unit, has a gap that is 0.15 eV narrower."]}, "run_times": {"this_property": ["HSE06 single point with band energies (24 atoms, 12 k-points, bands at 5 k-points, spin-polarised): 80 s on 32 vCPUs (Intel Xeon)."]}}